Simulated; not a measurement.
{"formula": "Sc4GeSiN", "space_group": "Cmcm", "property": "relaxed structure and formation energy", "method": {"name": "r²SCAN", "program": "dft", "known_error": "On alloys and other crystals with few anions or none in our tests, it missed measured formation enthalpies by 0.05 eV per atom and volumes by 1.5% on average. Its competing phases and elements may have used any of our builds. Put on one zero, their energies agreed within 0.13 meV per atom in nine of ten, but about one magnetic run in fifty ended in another state."}, "notes": ["A learned potential took the relaxation's first steps, and DFT finished it. No distortion of lower symmetry was looked for, except any that an order of spins or orbitals brings, so the crystal may be unstable against one.", "The hull is built from a list of measured and predicted phases of these elements, in the same method. Most of those were relaxed by a learned potential and then loosely by DFT, which in a few left the potential's cell as it was.", "In our tests the cohesive energies of 22 transition metals missed by 0.4 eV per atom on average, and a compound carries its elements' errors in proportion.", "The states at the Fermi level are averaged over about 0.1 eV.", "A label such as Sc1 counts that element's sites, in the structure's order.", "Our list of phases has no other structure of this formula, so none was compared."], "caution": "Some of these results are doubtful; see the notes after them.", "values": {"formation_energy_eV_per_atom": -1.168, "energy_above_hull_meV_per_atom": 83, "cohesive_energy_eV_per_atom": 5.37, "band_gap_eV": 0.0, "states_at_fermi_level_per_eV_per_atom": 0.7, "unenhanced_sommerfeld_coefficient_mJ_per_K2_per_mol_of_atoms": 1.64, "density_g_per_cm3": 3.85, "volume_Å3_per_atom": 18.16, "magnetic_order": "ferromagnetic", "kind_of_order_is_decided_in_this_method": false, "net_moment_μB_per_formula_unit": 0.7, "dimensions_of_bonding": 3, "is_polar": false, "nearest_neighbours_Å": {"Sc–N": 2.11, "Sc–Ge": 2.78, "Sc–Si": 2.78}, "neighbours": {"Sc1": "1 N at 2.37 Å, 3 Si (1 at 2.78 and 2 at 3.01 Å), 2 Ge at 3.01 Å and 4 Sc at 3.17 Å", "Sc2": "1 N at 2.33 Å, 3 Ge (1 at 2.78 and 2 at 3.01 Å), 2 Si at 3.01 Å and 4 Sc at 3.15 Å", "Sc3": "2 N at 2.11 Å (180° apart), 2 Si at 2.90 Å, 2 Ge at 2.91 Å and 8 Sc (4 at 2.99, 2 at 3.15 and 2 at 3.17 Å)", "Ge": "9 Sc (1 at 2.78, 4 at 2.91 and 4 at 3.01 Å)", "Si": "9 Sc (1 at 2.78, 4 at 2.90 and 4 at 3.01 Å)", "N": "6 Sc (4 at 2.11, 1 at 2.33 and 1 at 2.37 Å) [NSc₆ octahedron, uneven bonds]"}, "shortest_distances_of_other_pairs_Å": {"Ge–Si": 3.99}, "lowest_mixture_of_other_formulas": [{"formula": "Sc10Ge3Si3", "space_group": "P-62m", "share_of_atoms": 0.381, "formation_energy_eV_per_atom": -0.864, "structure_is_by_analogy": true}, {"formula": "ScN", "space_group": "Fm-3m", "share_of_atoms": 0.286, "formation_energy_eV_per_atom": -2.18, "structure_is_from": "the Materials Project"}, {"formula": "Sc5Ge3", "space_group": "P6_3/mcm", "share_of_atoms": 0.191, "formation_energy_eV_per_atom": -0.919, "structure_is_from": "the Materials Project"}, {"formula": "ScSi", "space_group": "Cmcm", "share_of_atoms": 0.143, "formation_energy_eV_per_atom": -0.87, "structure_is_from": "the Materials Project"}], "energy_above_that_mixture_meV_per_atom": 83}, "structure": {"cell": {"a": 5.976, "b": 14.241, "c": 5.975}, "sites": [["Sc", "4c", 0, 0.0845, 0.25], ["Sc", "4c", 0, 0.4144, 0.25], ["Sc", "8d", 0.25, 0.25, 0], ["Ge", "4c", 0, 0.6093, 0.25], ["Si", "4c", 0, 0.8894, 0.25], ["N", "4c", 0, 0.2509, 0.25]], "relaxed_in": "r²SCAN", "before_relaxation": {"source": "a calculated one from the Alexandria database", "space_group": "Cmcm", "cell": {"a": 6.002, "b": 14.252, "c": 6.003}, "sites": [["Sc", "4c", 0, 0.0849, 0.25], ["Sc", "4c", 0, 0.4136, 0.25], ["Sc", "8d", 0.25, 0.25, 0], ["Ge", "4c", 0, 0.6088, 0.25], ["Si", "4c", 0, 0.8895, 0.25], ["N", "4c", 0, 0.2501, 0.25]]}}, "notes_on_the_results": {"notes": ["The formation energy is relative to hcp Sc (ferromagnetic in r²SCAN, unlike the real metal; the moments lower that metal by about 40 meV per Sc atom), diamond Ge, diamond Si and N₂ molecules.", "The magnetic order is undecided, since the lowest states are too close to rank with confidence. DFT often gives a metal weak moments that the real one lacks, so this one's may not be real."]}, "run_times": {"relaxation_and_ground_state": ["The learned potential PET-MAD, first guess at the structure, which DFT may not use (14 atoms): 9 s on 4 vCPUs (AMD EPYC).", "r²SCAN single point, 2 runs (14 atoms): 10 s (36 k-points, spin-polarised) and 21 s (144 k-points, light settings) on 4 vCPUs.", "r²SCAN single point, 13 runs: from 11 s (14 atoms, 144 k-points, spin-polarised, light settings) to 2.3 min (28 atoms, 96 k-points, spin-polarised, light settings) on 16 vCPUs (Intel Xeon), summing to 10 min.", "r²SCAN relaxation, 2 runs (14 atoms): 16 s (160 k-points, spin-polarised, 6 steps) and 27 s (420 k-points, 5 steps) on 16 vCPUs.", "r²SCAN single point with band energies (14 atoms, 420 k-points, bands at 166 k-points, spin-polarised): 46 s on 16 vCPUs (Intel Xeon).", "Together these used 3.2 vCPU-hours."]}}